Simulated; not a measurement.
{"title": "Co-reactant's ligand exchange, on α-cristobalite SiO₂(101) with 4.9 single silanols per nm²: first SnBr₄ binds at O–H and loses Br as HBr; and in this step H₂O replaces the grafted group's Br with OH, releasing HBr", "sort": "co-reactant's ligand exchange", "process": "Steps of this sort occur in a co-reactant's half-cycle of atomic layer deposition. These molecules and this surface are one of many combinations that were calculated for comparison, and need not be a working process.", "equation": "O–SnBr₃* + H₂O → O–SnBr₂(OH)* + HBr", "notation": "A star marks what is bound to the surface. The atoms before a grafted atom count the surface's hydrogens that its ligands have taken, and it may be bonded to more.", "surface": "α-cristobalite SiO₂(101) with 4.9 single silanols per nm², carrying the product of O–H* + SnBr₄ → O–SnBr₃* + HBr. Its Sn atom is bonded to one O of the face's own", "molecules": ["SnBr₄, tin tetrabromide", "H₂O, water", "HBr, hydrogen bromide"], "series": [{"series": "on several surfaces: first SnBr₄ binds at X–H and loses Br as HBr; and in this step H₂O replaces the grafted group's Br with OH, releasing HBr", "what_changes": "the surface", "here": "α-cristobalite SiO₂(101) with 4.9 single silanols per nm²"}, {"series": "on α-cristobalite SiO₂(101) with 4.9 single silanols per nm²: first MBr₄ binds at O–H and loses Br as HBr; and in this step H₂O replaces the grafted group's Br with OH, releasing HBr", "what_changes": "the central atom M", "here": "Sn"}, {"series": "on α-cristobalite SiO₂(101) with 4.9 single silanols per nm²: first SnL₄ binds at O–H and loses L as HL; and in this step H₂O replaces the grafted group's L with OH, releasing HL", "what_changes": "the ligand L", "here": "Br"}, {"series": "on α-cristobalite SiO₂(101) with 4.9 single silanols per nm²: first SnBr₄ binds at O–H and loses Br as HBr; and in this step HY replaces the grafted group's Br with Y, releasing HBr", "what_changes": "the molecule HY", "here": "H₂O"}, {"series": "on α-cristobalite SiO₂(101) with 4.9 single silanols per nm²: first SnBr₄ binds at O–H and loses Br as HBr; and in this step H₂O replaces the grafted group's Br with OH, releasing HBr, with or without a helper, whose own adsorption counts in energies from the gas", "what_changes": "the helping molecule", "here": "none"}], "method": {"slab": "The slab was cut from the bulk crystal, with two sheets of tetrahedra. Its lowest layers are held at the bulk's places, and their cut bonds are capped with H. Its top was annealed with the learned potential PET-MAD-S 1.6, and r²SCAN+rVV10 then chose among several forms. The cell has r²SCAN+rVV10's own lattice constants. For this record DFT relaxed all but the 40 held atoms of the slab's 115 (SnSi₃₂H₁₅O₆₄Br₃), in a periodic cell of 12.86 by 12.86 Å at 99° (1.63 nm²) that is 27.5 Å high. Any DFT that went into making the slab beforehand, as for its lattice constants, was done in our DFT code, another plane-wave PAW code.", "dft": "Plane-wave PAW DFT in VASP 6.6.1, with a cutoff of 500 eV, the Γ point alone, Gaussian smearing of 0.01 eV and a dipole correction. Each gas is one molecule in a box, at the same cutoff. The PAW datasets are VASP's Br_GW, H_GW, O_GW_new, Si and Sn_d, whose projectors are applied in real space on slabs. Structures were converged on r²SCAN+rVV10's own forces, to 0.03 eV/Å unless a doubt says otherwise, by our optimiser, in which a learned potential only chooses the next point. Each energy is then a single point from a fresh start, with its total moment held at a whole number. Where a closed shell on a slab had orbitals that polarise easily, or a narrow gap, a start with opposed moments was tried too, and a triplet if that won, if the gap was narrow or, in r²SCAN+rVV10, if one atom had filled and empty levels close together. A molecule with a small gap was tried at other total moments. Other methods began from r²SCAN+rVV10's moments, and on a slab kept an open shell's total. The lowest state is given, and that search can miss a lower one. The values in HSE06-D3(BJ), rev-vdW-DF2 and RPBE are such single points on r²SCAN+rVV10's structures, and not those methods' own minima or saddles. RPBE has no dispersion term, so can put a state that dispersion binds, as it does a large adsorbed molecule, far too high. Short launches in RPBE start each run, seed its spins, and print the charges of r²SCAN+rVV10's orbitals, which they then hold still. Their energies and forces, of which VASP can warn, aren't used.", "search": "Paths were searched with the potential PET-MAD (PET-MAD-S 1.6, learned from r²SCAN without spin), with D3(BJ) added. From 8 choices of reacting atoms it relaxed 201 poses with the bonds half made, tried to climb from 32 of them to saddles, and drove the bonds from 20 other starts, and found 30 paths, repeats included. The choices were of these sorts: at the grafted Sn, with the molecule's hydrogen going straight to the Br; at the grafted Sn, with the molecule's proton passed on by an OH bonded to one Si. A second learned potential made 154 further searches for saddles and relaxed 200 poses of the adsorbed gas. The path that is given began as the second potential's proposal. 8 of the lowest paths were then tried in DFT. The record gives one that runs downhill from the gas if there is one, and otherwise the lowest, preferring those without side reactions. Each saddle has a negative curvature in DFT, and was followed down on both sides. A lower path, or another reaction altogether, may exist. Any barrier between the gas and the path's start wasn't searched for in DFT.", "clusters": "A value “on a cluster” is the slab's in HSE06-D3(BJ), plus the named method's less HSE06-D3(BJ)'s on H7Br3O3SiSn, which is cut from each structure around the reacting atoms, with H on its 4 cut bonds. A gas is its own cluster. Those runs are PySCF's, all-electron and scalar-relativistic (X2C), with density fitting and no counterpoise correction. The functionals are in x2c-TZVPPall with added diffuse functions, and the VV10 and rVV10 terms are evaluated on densities that were converged without them. CCSD(T) is on restricted Hartree–Fock orbitals in x2c-TZVPPall, with a frozen core, and without the empty natural orbitals that MP2 and HSE06 hardly fill. MP2 adds those orbitals and the step to x2c-QZVPPall with diffuse functions, without extrapolating. Whatever the cluster leaves out, such as most of a molecule's binding by dispersion, stays the hybrid's. As a test of the cut, the change from r²SCAN+rVV10 to HSE06-D3(BJ) in the barrier differs by 0.01 eV between cluster and slab, or 1% of that value. In six other cases, ωB97M-V's values on a cluster lay a mean 0.07 eV (6%) from its values on the whole slab in our DFT code, mostly binding more, and 0.19 eV (25%) for one adsorption.", "zero_point_terms": "They are harmonic, from the vibrations of 11 atoms at and around the reacting bonds, with all the others held. Each is for r²SCAN+rVV10's own states, and needn't suit a method whose value is between others. DFT's are from central differences of 0.03 Å, which soften the turning of an X–H, so that a free H₂'s or HF's reads up to about 200i cm⁻¹. "}, "known_errors": ["This sort of step missed our check against measurements. Against 4 measured apparent activation energies, of silanes with silica's OH and of water with Al–CH₃, with zero-point terms added, r²SCAN+rVV10 was off by 0.27 eV on average (31% of their mean size), and too low in 2. On the same structures the error was 0.26 eV (30%) in HSE06-D3(BJ), 0.28 eV (33%) in rev-vdW-DF2, 0.48 eV (56%) in RPBE. Of 5 differences over 0.3 eV between those cases, r²SCAN+rVV10 had the right sign in 3, and was off by 0.45 eV (55%) on average. One reference was measured in supercritical CO₂, and one is our slope through two measured rates. No barrier of a metal precursor, or on a nitride, was checked. As a rough test of energies, one molecule's ligand exchanges in r²SCAN+rVV10 released this share of a whole cycle's measured heat, which includes the film's condensation: 72% for Al₂O₃. These checks, and any counts of repeated searches, are from calculations in our DFT code, another code. On our DFT code's structures for 81 cases, VASP's barriers and energies differed from that code's by a mean 0.016 eV in r²SCAN+rVV10 (1.4% of their mean size), by 0.009 eV or less in HSE06-D3(BJ) and RPBE (under 1%), and by 0.031 eV in rev-vdW-DF2 (3%). In the 38 quickest of 64 cases that were repeated whole, r²SCAN+rVV10's values differed by a median 0.013 eV (1%). But three of those searches ended with another path or site, and had values up to fourfold, or 1.5 eV, apart.", "In 97 random steps of this kind, searched with one potential, a second search with twice the tries found a path more than 0.1 eV lower, or one with no barrier, in 16, where barriers averaged 0.9 eV. Three slower ones hadn't ended, and neither search can find a mechanism that wasn't among its routes.", "In our DFT code, a finer k-mesh moved barriers and reaction energies by under 0.01 eV on average (under 1%), and by 0.17 eV at most.", "Energies are electronic ones, extrapolated to no smearing, with no zero-point, thermal or entropy terms and no spin–orbit coupling. They hold for this slab and coverage, and the slab's size wasn't varied for this case."], "reacting_bonds": {"site_and_mechanism": "at the grafted Sn, with the molecule's proton passed on by an OH bonded to one Si", "bonds_to_form": ["Sn112–O116", "H117–O105", "H102–Br114"], "bonds_to_break": ["O116–H117", "O105–H102"], "bonds_free_to_break_or_stay": ["Sn112–Br114"]}, "outcome": "One saddle was found on the path. The path's largest rise is from the adsorbed complex to the products apart.", "values": [{"quantity": "barrier", "definition": "The energy of the saddle less that of the adsorbed complex. The path itself starts 0.09 eV above the latter, and no barrier between those two was calculated.", "eV": {"r²SCAN+rVV10": 1.15, "CCSD(T) on a cluster": 1.26, "HSE06-D3(BJ)": 1.15, "rev-vdW-DF2": 1.06, "RPBE": 1.05, "ωB97M-V on a cluster": 1.29}, "agreement": "The slab's 3 methods with dispersion span 0.09 eV, or 8% of r²SCAN+rVV10's value.", "zero_point_term_to_add_eV": {"r²SCAN+rVV10": -0.15}}, {"quantity": "saddle's energy from the gas", "definition": "The energy of the saddle less that of the reactants apart. It's negative where the saddle lies below the gas's level.", "eV": {"r²SCAN+rVV10": 0.11, "CCSD(T) on a cluster": 0.39, "HSE06-D3(BJ)": 0.25, "rev-vdW-DF2": 0.2, "RPBE": 0.72, "ωB97M-V on a cluster": 0.34}, "agreement": "The slab's 3 methods with dispersion agree on the sign, and span 0.14 eV, or 127% of r²SCAN+rVV10's value. RPBE, without dispersion, has the same sign as r²SCAN+rVV10.", "zero_point_term_to_add_eV": {"r²SCAN+rVV10": -0.01}}, {"quantity": "reverse barrier", "definition": "The energy of the saddle less that of the path's end.", "eV": {"r²SCAN+rVV10": 0.07, "CCSD(T) on a cluster": 0.22, "HSE06-D3(BJ)": 0.1, "rev-vdW-DF2": 0.1, "RPBE": 0.21, "ωB97M-V on a cluster": 0.17}, "agreement": "The slab's 3 methods with dispersion span 0.03 eV.", "zero_point_term_to_add_eV": {"r²SCAN+rVV10": -0.02}}, {"quantity": "largest rise", "definition": "Each method's own largest rise from one state to a later one, between the reactants and the products, among the states that it calculated. In r²SCAN+rVV10 it's from the adsorbed complex to the products apart.", "eV": {"r²SCAN+rVV10": 1.56, "CCSD(T) on a cluster": 1.44, "HSE06-D3(BJ)": 1.55, "rev-vdW-DF2": 1.41, "RPBE": 1.05, "ωB97M-V on a cluster": 1.54}, "agreement": "The slab's 3 methods with dispersion span 0.15 eV, or 10% of r²SCAN+rVV10's value.", "zero_point_term_to_add_eV": {"r²SCAN+rVV10": -0.18}}, {"quantity": "adsorption energy", "definition": "The energy of the adsorbed complex less that of the reactants apart. It's negative where the gas binds, before it reacts. Only places near the reacting sites were searched.", "eV": {"r²SCAN+rVV10": -1.04, "CCSD(T) on a cluster": -0.87, "HSE06-D3(BJ)": -0.89, "rev-vdW-DF2": -0.86, "RPBE": -0.33, "ωB97M-V on a cluster": -0.95}, "agreement": "The slab's 3 methods with dispersion agree on the sign, and span 0.18 eV, or 17% of r²SCAN+rVV10's value. RPBE, without dispersion, has the same sign as r²SCAN+rVV10.", "zero_point_term_to_add_eV": {"r²SCAN+rVV10": 0.14}}, {"quantity": "reaction energy", "definition": "The energy of the products apart less that of the reactants apart. It's negative where the step releases energy. The surface after was relaxed from this path's end, and may not be in its lowest form.", "eV": {"r²SCAN+rVV10": 0.52, "CCSD(T) on a cluster": 0.56, "HSE06-D3(BJ)": 0.65, "rev-vdW-DF2": 0.55, "RPBE": 0.56, "ωB97M-V on a cluster": 0.59}, "agreement": "The slab's 3 methods with dispersion agree on the sign, and span 0.13 eV, or 25% of r²SCAN+rVV10's value. RPBE, without dispersion, has the same sign as r²SCAN+rVV10.", "zero_point_term_to_add_eV": {"r²SCAN+rVV10": -0.04}}, {"quantity": "reaction energy before anything leaves", "definition": "The energy of the path's end less that of the reactants apart.", "eV": {"r²SCAN+rVV10": 0.05, "CCSD(T) on a cluster": 0.16, "HSE06-D3(BJ)": 0.15, "rev-vdW-DF2": 0.1, "RPBE": 0.51, "ωB97M-V on a cluster": 0.18}, "agreement": "The slab's 3 methods with dispersion agree on the sign, and span 0.10 eV. RPBE, without dispersion, has the same sign as r²SCAN+rVV10.", "zero_point_term_to_add_eV": {"r²SCAN+rVV10": 0.01}}, {"quantity": "desorption energy of what leaves", "definition": "The energy of the products apart less that of the path's end. It includes the surface's relaxation afterwards, and no barrier to it was searched for.", "eV": {"r²SCAN+rVV10": 0.47, "CCSD(T) on a cluster": 0.4, "HSE06-D3(BJ)": 0.5, "rev-vdW-DF2": 0.45, "RPBE": 0.05, "ωB97M-V on a cluster": 0.41}, "agreement": "The slab's 3 methods with dispersion agree on the sign, and span 0.05 eV, or 11% of r²SCAN+rVV10's value. RPBE, without dispersion, has the same sign as r²SCAN+rVV10.", "zero_point_term_to_add_eV": {"r²SCAN+rVV10": -0.05}}], "rate_constants": {"about": "log₁₀ of rates in s⁻¹ over one saddle at one site, by harmonic transition-state theory. Each takes its method's energies, and r²SCAN+rVV10's quantum vibrations of the atoms that the zero-point terms cover, with those under 50 cm⁻¹ raised to that. The spread is that of the methods with dispersion. It isn't the whole error, since tunnelling, other paths, anharmonic motion and the other atoms' entropy are left out. None is given where a barrier is too low for the theory, or from a molecule that the method binds by under 3kT. They haven't been checked against measurements, and aren't rates of growth or etching.", "tables": [{"of": "From the gas over the saddle. It's for a free site and an ideal gas at 1 Torr, and holds while adsorbed molecules mostly desorb again. None is given where they would mostly fill the site. The products lie above this saddle, so the whole step can be far slower.", "rates": [{"celsius": 100, "log10_per_second": {"r²SCAN+rVV10": null, "CCSD(T) on a cluster": -3.7, "HSE06-D3(BJ)": -1.9, "rev-vdW-DF2": -1.2, "RPBE": -8.2, "ωB97M-V on a cluster": null}}, {"celsius": 200, "log10_per_second": {"r²SCAN+rVV10": 0.0, "CCSD(T) on a cluster": -2.9, "HSE06-D3(BJ)": -1.5, "rev-vdW-DF2": -0.9, "RPBE": -6.4, "ωB97M-V on a cluster": -2.5}, "spread_in_decades": 2.9}, {"celsius": 300, "log10_per_second": {"r²SCAN+rVV10": 0.1, "CCSD(T) on a cluster": -2.3, "HSE06-D3(BJ)": -1.2, "rev-vdW-DF2": -0.7, "RPBE": -5.2, "ωB97M-V on a cluster": -2.0}, "spread_in_decades": 2.4}, {"celsius": 400, "log10_per_second": {"r²SCAN+rVV10": 0.1, "CCSD(T) on a cluster": -1.9, "HSE06-D3(BJ)": -1.0, "rev-vdW-DF2": -0.5, "RPBE": -4.4, "ωB97M-V on a cluster": -1.6}, "spread_in_decades": 2.0}]}, {"of": "From the adsorbed complex over the saddle. The molecule can desorb instead, so this doesn't rank gases by how readily they react. The products lie above this saddle, so the whole step can be far slower.", "rates": [{"celsius": 100, "log10_per_second": {"r²SCAN+rVV10": -1.4, "CCSD(T) on a cluster": -2.8, "HSE06-D3(BJ)": -1.3, "rev-vdW-DF2": -0.1, "RPBE": 0.0, "ωB97M-V on a cluster": -3.3}, "spread_in_decades": 3.2}, {"celsius": 200, "log10_per_second": {"r²SCAN+rVV10": 1.4, "CCSD(T) on a cluster": 0.3, "HSE06-D3(BJ)": 1.5, "rev-vdW-DF2": 2.4, "RPBE": 2.5, "ωB97M-V on a cluster": -0.1}, "spread_in_decades": 2.5}, {"celsius": 300, "log10_per_second": {"r²SCAN+rVV10": 3.2, "CCSD(T) on a cluster": 2.3, "HSE06-D3(BJ)": 3.3, "rev-vdW-DF2": 4.0, "RPBE": 4.1, "ωB97M-V on a cluster": 2.0}, "spread_in_decades": 2.0}, {"celsius": 400, "log10_per_second": {"r²SCAN+rVV10": 4.5, "CCSD(T) on a cluster": 3.7, "HSE06-D3(BJ)": 4.5, "rev-vdW-DF2": 5.2, "RPBE": 5.3, "ωB97M-V on a cluster": 3.4}, "spread_in_decades": 1.8}]}, {"of": "Backwards from the path's end over the saddle. The molecule can desorb instead, so this doesn't rank gases by how readily they react.", "rates": [{"celsius": 100, "log10_per_second": {"r²SCAN+rVV10": 11.2, "CCSD(T) on a cluster": 9.0, "HSE06-D3(BJ)": 10.7, "rev-vdW-DF2": 10.6, "RPBE": null, "ωB97M-V on a cluster": 9.8}, "spread_in_decades": 2.2}, {"celsius": 200, "log10_per_second": {"r²SCAN+rVV10": 11.2, "CCSD(T) on a cluster": 9.5, "HSE06-D3(BJ)": 10.8, "rev-vdW-DF2": 10.8, "RPBE": null, "ωB97M-V on a cluster": 10.1}, "spread_in_decades": 1.7}, {"celsius": 300, "log10_per_second": {"r²SCAN+rVV10": 11.3, "CCSD(T) on a cluster": 9.9, "HSE06-D3(BJ)": 11.0, "rev-vdW-DF2": 10.9, "RPBE": null, "ωB97M-V on a cluster": 10.4}, "spread_in_decades": 1.4}, {"celsius": 400, "log10_per_second": {"r²SCAN+rVV10": 11.3, "CCSD(T) on a cluster": 10.1, "HSE06-D3(BJ)": 11.0, "rev-vdW-DF2": 11.0, "RPBE": null, "ωB97M-V on a cluster": 10.5}, "spread_in_decades": 1.2}]}]}, "notes": ["A separate search over sites and conformers found no product of this equation alone that lies more than 0.05 eV below this path's.", "HSE06-D3(BJ)'s exact exchange is on VASP's coarser grid (PRECFOCK = Fast). "], "states": {"about": "All of these are r²SCAN+rVV10's, unless a key names another method. An atom's number is its place in the cell, and a bonded neighbour is any atom within about 1.3 times the sum of the covalent radii, which at a saddle can be a mere contact. Energies count from the surface before the step, with any arriving gas far away. An imaginary wavenumber is from DFT's curvature along a direction that the optimiser's model gave, so its size is roughly a lower limit. Stiff vibrations are the harmonic ones above 1300 cm⁻¹, of the atoms around the reacting bonds alone. A slab's gap and edges are those of the whole thin slab at its k-points, surface states and underside included, so they aren't the material's own. Where a molecule has no bound empty level, its LUMO is a state of its box. The dipole is the whole cell's, and is positive where its positive end is on top. Bader's charges are from VASP's smooth valence density, in basins that critic2 found, and in tests lay up to 0.23 e from those of our DFT code (about 6% of Si's, and 10% of H's). ", "in_order": [{"state": "the surface before the step", "is": "a minimum", "lengths_Å": {"H102–Br114": 3.33, "O105–H102": 0.97, "Sn112–Br114": 2.44}, "stiff_vibrations_per_cm": [3762], "bonded_neighbours_Å": {"H102": "O105 0.97", "O105": "H102 0.97, Si81 1.62", "Sn112": "O98 1.94, Br114 2.44, Br113 2.44, Br115 2.45", "Br114": "Sn112 2.44"}, "bader_charges_e": {"H102": 0.69, "O105": -1.49, "Sn112": 1.91, "Br114": -0.4}, "gap_eV": {"r²SCAN+rVV10": 4.04, "HSE06-D3(BJ)": 4.89}, "band_edges_from_the_vacuum_eV": {"r²SCAN+rVV10": {"highest_filled": -8.02, "lowest_empty": -3.98}, "HSE06-D3(BJ)": {"highest_filled": -8.59, "lowest_empty": -3.71}}, "dipole_e_Å": 0.04}, {"state": "the arriving gas", "is": "a molecule of H₂O", "lengths_Å": {"O116–H117": 0.96}, "stiff_vibrations_per_cm": [1629, 3778, 3882], "bonded_neighbours_Å": {"O116": "H117 0.96, H118 0.96", "H117": "O116 0.96"}, "bader_charges_e": {"O116": -1.25, "H117": 0.62}, "homo_lumo_gap_eV": {"r²SCAN+rVV10": 7.19, "HSE06-D3(BJ)": 7.95}}, {"state": "the adsorbed complex", "is": "a minimum off the path, the lowest that was found with the gas whole, which may lie at another site", "energy_eV": -1.04, "lengths_Å": {"O116–H117": 0.99, "O116–Sn112": 2.25, "H118–O106": 1.81}, "stiff_vibrations_per_cm": [1656, 3344, 3380, 3759], "bonded_neighbours_Å": {"O106": "H109 0.97, Si82 1.64", "Sn112": "O98 1.96, O116 2.25, Br114 2.47, Br115 2.51, Br113 2.51", "O116": "H118 0.99, H117 0.99, Sn112 2.25", "H117": "O116 0.99", "H118": "O116 0.99"}, "bader_charges_e": {"O106": -1.48, "Sn112": 2.03, "O116": -1.31, "H117": 0.68, "H118": 0.69, "sum over the atoms from the gas": 0.06}, "gap_eV": {"r²SCAN+rVV10": 3.53, "HSE06-D3(BJ)": 4.34}, "dipole_e_Å": -0.2}, {"state": "the path's start", "is": "a minimum", "energy_eV": -0.95, "lengths_Å": {"Sn112–O116": 2.25, "H117–O105": 1.65, "H102–Br114": 3.16, "O116–H117": 0.99, "O105–H102": 0.96, "Sn112–Br114": 2.5}}, {"state": "the saddle", "is": "a saddle", "energy_eV": 0.11, "lengths_Å": {"Sn112–O116": 1.99, "H117–O105": 1.05, "H102–Br114": 1.75, "O116–H117": 1.42, "O105–H102": 1.16, "Sn112–Br114": 4.0}, "angles_deg": {"H117–O116–Sn112": 120, "Br114–Sn112–O116": 72, "O116–H117–O105": 170, "H102–O105–H117": 101, "O105–H102–Br114": 172, "Sn112–Br114–H102": 68}, "stiff_vibrations_per_cm": [1538, 2256, 3455], "bonded_neighbours_Å": {"H102": "O105 1.16, Br114 1.75", "O105": "H117 1.05, H102 1.16, Si81 1.66", "Sn112": "O98 1.95, O116 1.99, Br115 2.42, Br113 2.44", "Br114": "H102 1.75", "O116": "H118 0.98, Sn112 1.99", "H117": "O105 1.05"}, "bader_charges_e": {"H102": 0.53, "O105": -1.45, "Sn112": 2.09, "Br114": -0.62, "O116": -1.3, "H117": 0.7}, "gap_eV": {"r²SCAN+rVV10": 2.65, "HSE06-D3(BJ)": 3.47}, "dipole_e_Å": -0.38}, {"state": "the path's end", "is": "a minimum", "energy_eV": 0.05, "lengths_Å": {"Sn112–O116": 1.96, "H117–O105": 0.99, "H102–Br114": 1.48, "O116–H117": 1.63, "O105–H102": 1.66, "Sn112–Br114": 4.79}, "stiff_vibrations_per_cm": [1942, 3119, 3477], "bonded_neighbours_Å": {"H102": "Br114 1.48", "O105": "H117 0.99, Si81 1.62", "Sn112": "O98 1.96, O116 1.96, Br115 2.43, Br113 2.44", "Br114": "H102 1.48", "O116": "H118 0.98, Sn112 1.96", "H117": "O105 0.99"}, "bader_charges_e": {"H102": 0.3, "O105": -1.5, "Sn112": 2.09, "Br114": -0.33, "O116": -1.29, "H117": 0.72}, "gap_eV": {"r²SCAN+rVV10": 3.59, "HSE06-D3(BJ)": 4.47}, "dipole_e_Å": -0.15}, {"state": "the surface after the step", "is": "a minimum", "lengths_Å": {"Sn112–O116": 1.95, "H117–O105": 0.98, "O116–H117": 1.71}, "stiff_vibrations_per_cm": [3394, 3490], "bonded_neighbours_Å": {"O105": "H117 0.98, Si81 1.60", "Sn112": "O116 1.95, O98 1.96, Br115 2.44, Br113 2.44", "O116": "H118 0.98, Sn112 1.95", "H117": "O105 0.98"}, "bader_charges_e": {"O105": -1.56, "Sn112": 2.09, "O116": -1.27, "H117": 0.75}, "gap_eV": {"r²SCAN+rVV10": 4.25, "HSE06-D3(BJ)": 5.32}, "band_edges_from_the_vacuum_eV": {"r²SCAN+rVV10": {"highest_filled": -7.99, "lowest_empty": -3.74}, "HSE06-D3(BJ)": {"highest_filled": -8.77, "lowest_empty": -3.45}}, "dipole_e_Å": -0.04}, {"state": "the leaving gas", "is": "a molecule of HBr", "lengths_Å": {"H102–Br114": 1.42}, "stiff_vibrations_per_cm": [2648], "bonded_neighbours_Å": {"H102": "Br114 1.42", "Br114": "H102 1.42"}, "bader_charges_e": {"H102": 0.13, "Br114": -0.13}, "homo_lumo_gap_eV": {"r²SCAN+rVV10": 6.78, "HSE06-D3(BJ)": 7.31}}]}, "structures": {"about": "Positions in Å of the reacting groups and the atoms that hold them, with the vacuum along +z. The slab is periodic in its plane, so two bonded atoms may be printed a cell apart. The minima and saddles are r²SCAN+rVV10's.", "the path's start": "Si81 5.13 12.29 12.77; O98 1.38 11.30 13.73; H102 5.18 12.24 15.01; O105 5.00 11.65 14.28; Sn112 1.27 10.81 15.62; Br113 0.67 8.50 16.23; Br114 2.60 12.55 16.82; Br115 -1.00 11.86 16.01; O116 3.31 9.90 15.32; H117 3.94 10.53 14.88; H118 3.43 9.04 14.88", "the saddle": "Si81 5.15 12.34 12.77; O98 1.20 11.11 13.93; H102 4.49 12.65 15.00; O105 4.98 11.83 14.34; Sn112 1.74 10.21 15.58; Br113 0.82 7.96 15.78; Br114 3.53 13.77 15.94; Br115 1.06 11.46 17.53; O116 3.70 9.96 15.29; H117 4.46 10.98 14.66; H118 3.95 9.11 14.88", "the path's end": "Si81 5.14 12.31 12.83; O98 1.21 11.12 13.88; H102 4.50 13.13 15.25; O105 5.03 11.83 14.37; Sn112 1.70 10.17 15.51; Br113 0.40 8.12 15.82; Br114 3.98 14.36 15.88; Br115 1.39 11.74 17.34; O116 3.62 9.84 15.34; H117 4.50 11.04 14.68; H118 3.90 9.03 14.85"}, "run_times": ["search for the lowest product with the learned potential PET-MAD and D3(BJ), 2 runs (117 to 118 atoms): 412 to 440 s each on 16 vCPUs (AMD EPYC, Intel Xeon).", "first guesses at the step's saddles with the learned potential PET-MAD and D3(BJ), 2 runs (117 to 118 atoms): 424 to 469 s each on 16 vCPUs (AMD EPYC, Intel Xeon).", "relaxations with a learned potential, and not DFT, 3 runs (115 to 118 atoms): 17 to 34 s each on one shared H100.", "checks of the proposed structures with the learned potential PET-MAD and D3(BJ), 3 runs (117 to 118 atoms): 25 to 179 s each on 8 vCPUs (AMD EPYC, Intel Xeon).", "search for the step's paths with the learned potential PET-MAD and D3(BJ) (118 atoms): 4,500 s on 16 vCPUs (AMD EPYC).", "searches for saddles and their ends with a learned potential, and not DFT, 3 runs (118 atoms): 10 to 217 s each on one shared H100.", "single points of a molecule or a capped cluster in HSE06-D3(BJ), ωB97M-V, r²SCAN+rVV10, in a triple-zeta basis, in PySCF, 4 runs (2 to 13 atoms): 8 to 121 s each on 8 vCPUs (AMD EPYC, Intel Xeon).", "CCSD(T) of a molecule or a capped cluster in a triple-zeta basis, with MP2 in a quadruple-zeta one, in PySCF, 2 runs (12 to 13 atoms): 715 to 1,270 s each on 16 vCPUs (AMD EPYC, Intel Xeon).", "CCSD(T) of a molecule or a capped cluster in a triple-zeta basis, with MP2 in a quadruple-zeta one, in PySCF, 2 runs (2 to 3 atoms): 8 to 9 s each on 8 vCPUs (AMD EPYC).", "single points of a molecule or a capped cluster in HSE06-D3(BJ), ωB97M-V, r²SCAN+rVV10, in a triple-zeta basis, in PySCF, 3 runs (15 atoms): 92 to 114 s each on 16 vCPUs (AMD EPYC, Intel Xeon).", "CCSD(T) of a molecule or a capped cluster in a triple-zeta basis, with MP2 in a quadruple-zeta one, in PySCF, in which at least one calculation stopped for want of memory, 3 runs (15 atoms): 57 to 94 s each on 16 vCPUs (AMD EPYC).", "CCSD(T) of a molecule or a capped cluster in a triple-zeta basis, with MP2 in a quadruple-zeta one, in PySCF, 3 runs (15 atoms): 1,486 to 1,986 s each on 32 vCPUs (AMD EPYC, Intel Xeon)."]}